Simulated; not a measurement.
{"formula": "Ba3InAs3", "space_group": "Cmce", "property": "electric field gradients and quadrupole couplings", "method": {"name": "r²SCAN+rVV10", "program": "dft", "known_error": "In our tests on 74 crystals, 83 quadrupole couplings of various elements lay typically 10% from the measured ones, and within 25% four times in five, though small ones can be far off."}, "notes": ["The gradients are for atoms at rest. Vzz is the tensor's principal value of largest size. A coupling is the size of eQVzz/h, for the isotope's tabulated quadrupole moment Q (Stone, IAEA, INDC(NDS)-0833, 2021). A site's number counts its element's sites in the structure's order.", "Spin–orbit coupling is left out, which can move the gradients at and beside In. In our tests it moved some heavy elements' by next to nothing, and Bi's in Bi₂Se₃ by over half."], "caution": "Some of these results are doubtful; see the notes after them.", "structure": {"cell": {"a": 20.324, "b": 6.994, "c": 13.479}, "sites": [["Ba", "8f", 0, 0.1748, 0.15], ["Ba", "16g", 0.1767, 0.1857, 0.8691], ["In", "8d", 0.4134, 0, 0], ["As", "8f", 0, 0.2141, 0.3968], ["As", "16g", 0.1602, 0.2085, 0.6225]], "relaxed_in": "r²SCAN+rVV10", "starting_structure": "a guess, made by putting other elements into another crystal's structure, and relaxing or resizing it with learned potentials"}, "values": {"sites": {"Ba1": {"Vzz_1e21_V_per_m2": 6.53, "asymmetry": 0.25, "isotope": "137Ba", "quadrupole_coupling_size_MHz": 37.3, "highest_NQR_line_MHz": 18.8}, "Ba2": {"Vzz_1e21_V_per_m2": -4.27, "asymmetry": 0.82, "isotope": "137Ba", "quadrupole_coupling_size_MHz": 24.4, "highest_NQR_line_MHz": 13.5}, "In": {"Vzz_1e21_V_per_m2": -4.13, "asymmetry": 0.93, "isotope": "115In", "quadrupole_coupling_size_MHz": 77.0, "highest_NQR_line_MHz": 11.9}, "As1": {"Vzz_1e21_V_per_m2": -13.9, "asymmetry": 0.32, "Vzz_axis": "at 89° to its shortest bond (to In)", "isotope": "75As", "quadrupole_coupling_size_MHz": 105, "highest_NQR_line_MHz": 53.3}, "As2": {"Vzz_1e21_V_per_m2": 15.7, "asymmetry": 0.23, "Vzz_axis": "towards a neighbouring In", "isotope": "75As", "quadrupole_coupling_size_MHz": 118, "highest_NQR_line_MHz": 59.6}}}, "ground_state": {"method": "r²SCAN+rVV10", "program": "dft", "energy_above_hull_meV_per_atom": 22, "magnetic_order": "none"}, "notes_on_the_results": {"notes": ["By Löwdin's projections, As1's p orbital along the axis of Vzz holds 1.47 electrons, and the two across it 1.23 each on average; As2's p orbital along the axis of Vzz holds 1.15 electrons, and the two across it 1.42 each on average. These counts move charge from anions to cations, so they compare only between sites with like neighbours, and to about 0.03 electron. In our tests such counts followed large changes of a gradient, but not always those of about 10%.", "Where the asymmetry is near 1, Vzz's sign and axis say little.", "The remaining notes are on the crystal's structure and ground state.", "The crystal lies 22 meV per atom above another structure of this formula, a measured one (COD 8103915) in space group Pnma.", "At its size, the gap in r²SCAN+rVV10 is typically 20 to 40% too narrow, by our tests, and can be under half the real one."]}, "run_times": {"this_property": ["r²SCAN+rVV10 single point with electric field gradients (28 atoms, 48 k-points): 31 s on 16 vCPUs (AMD EPYC).", "r²SCAN+rVV10 single point (28 atoms, 48 k-points): 87 s on 16 vCPUs (Intel Xeon).", "Together these used 31 vCPU-minutes."]}}